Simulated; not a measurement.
{"formula": "Ca8Ag2Ga", "space_group": "Cm", "property": "electric field gradients and quadrupole couplings", "method": {"name": "r²SCAN", "program": "dft", "known_error": "These runs use the DFT code's usual PAW data, as the ground state did."}, "notes": ["The gradients are for atoms at rest. Vzz is the tensor's principal value of largest size. A coupling is the size of eQVzz/h, for the isotope's tabulated quadrupole moment Q (Stone, IAEA, INDC(NDS)-0833, 2021). A site's number counts its element's sites in the structure's order.", "The gradients are those of the magnetic state, whose order, uneven filling of the orbitals or slight distortion can give a site a gradient or an asymmetry that the structure's symmetry forbids. Where it makes a site's atoms differ, the largest is given. An NQR line leaves out the hyperfine field of that order, which would split it."], "caution": "Some of these results are doubtful; see the notes after them.", "structure": {"cell": {"a": 9.1, "b": 13.656, "c": 6.38, "beta": 108.9}, "sites": [["Ca", "2a", 0, 0, 0], ["Ca", "2a", 0.2874, 0, 0.6341], ["Ca", "4b", 0.1359, 0.2869, 0.8095], ["Ca", "4b", 0.3501, 0.3716, 0.4002], ["Ca", "4b", 0.4357, 0.1304, 0.1988], ["Ag", "4b", 0.1518, 0.1866, 0.3285], ["Ga", "2a", 0.6403, 0, 0.9958]], "relaxed_in": "r²SCAN", "starting_structure": "a calculated one from the Alexandria database"}, "values": {"sites": {"Ca1": {"Vzz_1e21_V_per_m2": -1.24, "asymmetry": 0.6, "isotope": "43Ca", "quadrupole_coupling_size_MHz": 1.23, "highest_NQR_line_MHz": 0.253}, "Ca2": {"Vzz_1e21_V_per_m2": -2.58, "asymmetry": 0.6, "isotope": "43Ca", "quadrupole_coupling_size_MHz": 2.55, "highest_NQR_line_MHz": 0.525}, "Ca3": {"Vzz_1e21_V_per_m2": -2.59, "asymmetry": 0.55, "isotope": "43Ca", "quadrupole_coupling_size_MHz": 2.56, "highest_NQR_line_MHz": 0.531}, "Ca4": {"Vzz_1e21_V_per_m2": 1.62, "asymmetry": 0.48, "isotope": "43Ca", "quadrupole_coupling_size_MHz": 1.59, "highest_NQR_line_MHz": 0.334}, "Ca5": {"Vzz_1e21_V_per_m2": 3.19, "asymmetry": 0.69, "isotope": "43Ca", "quadrupole_coupling_size_MHz": 3.15, "highest_NQR_line_MHz": 0.641}, "Ag": {"Vzz_1e21_V_per_m2": -6.2, "asymmetry": 0.82}, "Ga": {"Vzz_1e21_V_per_m2": 6.81, "asymmetry": 0.1, "Vzz_axis": "at 49° to its shortest bond (to Ca)", "isotope": "69Ga", "quadrupole_coupling_size_MHz": 28.2, "highest_NQR_line_MHz": 14.1}}}, "ground_state": {"method": "r²SCAN", "program": "dft", "energy_above_hull_meV_per_atom": 84, "magnetic_order": "ferromagnetic"}, "notes_on_the_results": {"notes": ["At Ca1, Ca2, Ca3, Ca4, Ca5 and Ag, a coarser mesh of k-points may change the gradient by up to a quarter, or by 0.04 × 10²¹ V/m² where it is small.", "Where the asymmetry is near 1, Vzz's sign and axis say little.", "The remaining notes are on the crystal's structure and ground state.", "DFT often gives a metal weak moments that the real one lacks, so this one's may not be real."]}, "run_times": {"this_property": ["r²SCAN single point with electric field gradients (11 atoms, 588 k-points, spin-polarised): 8.9 min on 16 vCPUs (Intel Xeon).", "r²SCAN single point with electric field gradients on a coarser k-mesh as a check (11 atoms, 252 k-points, spin-polarised): 4.8 min on 16 vCPUs (Intel Xeon).", "Together these used 3.7 vCPU-hours."]}}